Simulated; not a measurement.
{"series": "HBr* → Br* + H* on γ-TiAl(110)", "what_changes": "the layer that covers the face", "about": "These values are gathered from the members' own records, and the series may have further members that aren't given here. A pair of members is compared in the methods that have both. The methods disagree on it if two put it in opposite orders, each by more than any stated margin, and it's otherwise too close to tell if one is within that margin. Signs are counted likewise. A percentage is null where the mean size is within the margin. Agreement between methods doesn't show that they're right.", "quantities": [{"quantity": "the top above the free molecule, in eV", "methods_and_checks": ["Plane-wave PAW DFT. rev-vdW-DF2 made the structures and vibrations, from starts that learned potentials proposed, and r²SCAN+rVV10, optB88-vdW and RPBE are single points on those structures. optB88-vdW is close kin to rev-vdW-DF2, so their agreement shows little. RPBE has no dispersion, so it binds large fragments too weakly, to the slab and to each other. A star marks what is adsorbed. Energies are electronic, with no zero-point energy unless they say so. PET-MAD ran with D3 dispersion. A covered cell keeps its whole layer, and no barrier to getting through that is counted. Against 15 barriers of small molecules on Ru, Rh, Ir and NiAl, derived from measurements (three are those of functionals that match molecular beams, one of them RPBE), the mean absolute error was 0.41 eV (46% of the mean size) in rev-vdW-DF2, 0.50 (55%) in r²SCAN+rVV10, 0.35 (39%) in optB88-vdW and 0.16 (18%) in RPBE. On average rev-vdW-DF2 put the 7 from the gas 0.56 eV (77%) too low, the 5 splittings on the surface 0.29 eV (31%) too low and the 3 recombinations 0.28 eV (22%) too high. In rev-vdW-DF2, 29 differences between them of over 0.2 eV (0.87 on average) were 58% off, and 86% had the right sign. So rev-vdW-DF2 missed our pass mark (0.2 eV and 25%, with differences under 50% off and 85% right in sign). RPBE met it. Trends between faces are barely tested. No measured case had a halogen, a precursor or a large ligand, or was on Mo or a silicide. That check is of clean faces. Among spectators only two values were checked, water's binding among O on Ru and CO's barrier to burning among O on Rh (with 0.44 of a layer, against the measured 0.5), and the mean absolute error was 0.18 eV (20% of the mean size) in rev-vdW-DF2, 0.33 (37%) in r²SCAN+rVV10, 0.18 (21%) in optB88-vdW and 0.27 (30%) in RPBE. These are too few for a pass."], "members": [{"member": "none", "rev-vdW-DF2": -0.28, "r²SCAN+rVV10": -0.25, "optB88-vdW": -0.29, "RPBE": 0.04}, {"member": "Br*, 10 in the cell, or 7.3 a nm²", "note": "Its own record lists doubts. ", "r²SCAN+rVV10": -0.06, "optB88-vdW": 0.04, "RPBE": 0.83}]}]}